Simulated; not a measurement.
{"formula": "CuCo3(PO4)4", "space_group": "Pm", "property": "band gap", "method": {"name": "HSE06, without phonons or spin–orbit coupling", "program": "dft", "known_error": "In our tests on 44 magnetic insulators of 3d metals, HSE06 missed the measured gap, mostly an edge of absorption, by 0.7 eV on average, and was usually too wide."}, "notes": ["Whether the gap is direct is judged in the zone of the magnetic cell, which is twice as large as the crystal's primitive cell and folds its bands.", "HSE06 can hold up moments and open a false gap in a compound that is really a metal, as many with one d electron or a mixed valence are.", "The remaining notes are on the crystal's structure and ground state.", "r²SCAN binds monovalent Cu in oxides too weakly against divalent Cu and the metal, by about 0.1 eV for each Cu atom in our test against measurement. So it makes Cu₂O unstable against CuO and Cu, though the real one is stable.", "r²SCAN+U can choose the wrong magnetic order, or give one to a crystal that really has none."], "caution": "Some of these results are doubtful; see the notes after them.", "structure": {"cell": {"a": 4.776, "b": 5.814, "c": 9.816, "beta": 93.09}, "sites": [["Cu", "1a", -0.0167, 0, 0.0042], ["Co", "1a", 0.2908, 0, 0.5221], ["Co", "1b", 0.4162, 0.5, 0.0946], ["Co", "1b", 0.7743, 0.5, 0.5952], ["P", "1a", 0.4599, 0, 0.2068], ["P", "1a", 0.7765, 0, 0.7066], ["P", "1b", 0.248, 0.5, 0.4058], ["P", "1b", 0.9295, 0.5, 0.9047], ["O", "1a", 0.0871, 0, 0.6886], ["O", "1a", 0.1383, 0, 0.1758], ["O", "1a", 0.5058, 0, 0.3609], ["O", "1a", 0.7258, 0, 0.8598], ["O", "1b", 0.1841, 0.5, 0.2536], ["O", "1b", 0.5686, 0.5, 0.4299], ["O", "1b", 0.6202, 0.5, 0.9228], ["O", "1b", 1.001, 0.5, 0.7544], ["O", "2c", 0.0962, 0.3023, 0.9814], ["O", "2c", 0.1108, 0.2923, 0.478], ["O", "2c", 0.5901, 0.2135, 0.1414], ["O", "2c", 0.6122, 0.2024, 0.6336]], "relaxed_in": "r²SCAN+U (U = 2.3 eV on Co)", "starting_structure": "a calculated one from the Alexandria database"}, "values": {"band_gap_eV": 1.68, "gap_type": "indirect, but nearly direct", "least_direct_gap_eV": 1.71, "sizes_of_the_largest_moments_within_atomic_spheres_μB": {"Co": 3.11, "O": 0.14}}, "ground_state": {"method": "r²SCAN+U", "program": "dft", "energy_above_hull_meV_per_atom": 82, "band_gap_eV": 0.45, "magnetic_order": "antiferromagnetic", "kind_of_order_is_decided_in_this_method": false}, "notes_on_the_results": {"notes": ["The moments change markedly in HSE06: one on Co is 3.04 μB, against 1.94 μB in r²SCAN+U.", "The remaining notes are on the crystal's structure and ground state.", "Started from a learned potential's guess instead, DFT relaxes the crystal into another form, with space group Pm and 11.42 Å³ per atom, which is 12 meV per atom lower, and which the energy above the hull doesn't count.", "In its magnetic order, a distortion shifts atoms by up to 0.01 Å, which is averaged out in the structure that is given."]}, "run_times": {"this_property": ["HSE06 single point with band energies (48 atoms, 18 k-points, bands at 7 k-points, spin-polarised): 4.4 min on 32 vCPUs (AMD EPYC)."]}}